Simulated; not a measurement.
{"subject": "Segregation of Ni in place of Si to the Σ11 (113)[1-10] symmetric tilt boundary of CoSi2 (fluorite)", "series": ["Guests in place of Si at the Σ11 (113)[1-10] symmetric tilt boundary of CoSi2 (fluorite), in which the guest changes", "Ni in place of Si at the grain boundaries of CoSi2 (fluorite), in which the boundary changes"], "method": "Plane-wave PAW r²SCAN, at a cutoff of 510 eV, with no spin–orbit coupling, zero-point energy or entropy. The periodic cell has 180 sites and one guest for every 0.94 nm² of the boundary, 8.4 Å from its images. Its size is fixed, and its second boundary, whose atoms are held, is 12.1 Å away. The learned potential PET-MAD proposed forms at the boundary from 94 starts. r²SCAN relaxed 9 of those forms, mostly the likeliest to be lowest. The perfect crystal, in a cell of 96 sites, was searched likewise. Throughout, the perfect crystal included, the guest replaces one Si atom. It may prefer another sort of site, which isn't compared here. A guest beside a vacancy wasn't tried, and a large one may lie lower there. Relaxations ran to 0.015 eV/Å, looser than the program's default, on 4 k-points with a Gaussian smearing of 0.25 eV. Each energy is a single point on 25 k-points, at a smearing of 0.15 eV, with a search for lower electronic states, extrapolated to no smearing. In those the program solves a few k-points and interpolates to the rest, which isn't its default, and the search's trials take a coarser mesh. The other cells' meshes are about as dense. The other methods are such single points on r²SCAN's lowest structures, scaled to their own volume of CoSi2: PBEsol (390 eV, lengths × 0.9993) and RPBE (390 eV, lengths × 1.0144). Neighbours are an element's atoms up to 1.25 times as far as its nearest. A Bader charge is left out where the program warned that the basins are ill-defined. A segregation energy is a form's energy less that of the guest's lowest form in the perfect crystal, so a negative one means that the boundary binds it. Whether the guest would dissolve or precipitate isn't tested.", "known_errors": "In our tests on 6 cases in conducting compounds, twice the area moved the lowest segregation energy by 0.03 eV on average (3% of the mean size, and at most 0.05 eV), and the change in the work of separation by 0.02 eV on average (2% of the mean size, and at most 0.03 eV). Harder searches on other potentials found a form over 0.05 eV lower, in the bulk or at the boundary, in 1 of 20 random cases, and on the faces in 1 of 20. The wider cells were of NiAl, RuAl and TiN, the searches were in those, ZrN and TaN, and neither had a silicide or an antisite. ", "lab_check": "Too few measurements could be compared to pass or fail our segregation energies in conducting compounds. Against the only one, a loosely measured free energy in NiAl, r²SCAN bound the guest too strongly, by 438% of the measured size.", "clean_boundary": {"method": "r²SCAN", "crystal": "fluorite", "sigma": 11, "disorientation_deg": 50.48, "energy_J_m2": 1.024, "excess_volume_A": 0.06, "work_of_separation_J_m2": 3.26, "roomiest_hole_radius_A": 2.29, "roomiest_hole_radius_in_the_bulk_A": 2.3, "repeat_in_coincidence_cells": 2, "found_by": "A search of 2,272 trials on interatomic potentials, ranked by the learned PET-MAD, varied the grains' slide, the boundary's number of atoms and its repeat, at the crystal's composition. r²SCAN relaxed the lowest candidates, and this is the lowest of those that ended soundly, or the simplest that ties with it."}, "in_the_perfect_crystal": [{"form": "in place of Si", "r²SCAN": {"site_without_the_guest": {"neighbours": "4 Co at a mean 2.30 Å and 6 Si at a mean 2.66 Å", "Voronoi_volume_A3": 13.5}, "guest_to_neighbours_A": {"Co": [2.29, 2.29, 2.3, 2.3], "Si": [2.66, 2.66, 2.66, 2.66, 2.66, 2.66]}, "guest_Voronoi_volume_A3": 13.5, "largest_move_of_the_host_A": 0.02, "guest_Bader_charge_e": 0.02, "guest_Hirshfeld_moment_muB": 0.0}, "PBEsol": {"guest_Hirshfeld_moment_muB": 0.0}, "RPBE": {"guest_Hirshfeld_moment_muB": 0.0}}], "at_the_boundary": [{"form": "in place of Si, 1.1 Å from the plane (the tightest site)", "such_places_per_nm2": 2.13, "r²SCAN": {"site_without_the_guest": {"neighbours": "4 Co at a mean 2.34 Å and 6 Si at a mean 2.54 Å", "Voronoi_volume_A3": 12.1}, "guest_to_neighbours_A": {"Si": [2.15, 2.31, 2.36, 2.6, 2.63, 2.64], "Co": [2.35, 2.37, 2.53, 2.54]}, "guest_Voronoi_volume_A3": 11.7, "largest_move_of_the_host_A": 0.16, "guest_Bader_charge_e": -0.48, "guest_Hirshfeld_moment_muB": 0.0, "segregation_energy_eV": -1.45}, "PBEsol": {"guest_Hirshfeld_moment_muB": 0.0}, "RPBE": {"guest_Hirshfeld_moment_muB": 0.0}}, {"form": "in place of Si, 1.1 Å from the plane", "such_places_per_nm2": 2.13, "r²SCAN": {"site_without_the_guest": {"neighbours": "3 Co at a mean 2.32 Å and 6 Si at a mean 2.57 Å", "Voronoi_volume_A3": 13.5}, "guest_to_neighbours_A": {"Si": [2.13, 2.37, 2.44, 2.47, 2.6, 2.61], "Co": [2.35, 2.38, 2.66]}, "guest_Voronoi_volume_A3": 12.6, "largest_move_of_the_host_A": 0.19, "guest_Bader_charge_e": -0.5, "guest_Hirshfeld_moment_muB": 0.0, "segregation_energy_eV": -1.06}}, {"form": "in place of Si, 1.5 Å from the plane", "such_places_per_nm2": 2.13, "r²SCAN": {"site_without_the_guest": {"neighbours": "4 Co at a mean 2.42 Å and 6 Si at a mean 2.67 Å", "Voronoi_volume_A3": 14.2}, "guest_to_neighbours_A": {"Si": [2.33, 2.36, 2.37, 2.39, 2.69], "Co": [2.48, 2.6, 2.63, 2.65]}, "guest_Voronoi_volume_A3": 13.3, "largest_move_of_the_host_A": 0.26, "guest_Hirshfeld_moment_muB": 0.0, "segregation_energy_eV": -0.9}}, {"form": "in place of Si, 1.1 Å from the plane", "such_places_per_nm2": 2.13, "r²SCAN": {"site_without_the_guest": {"neighbours": "3 Co at a mean 2.26 Å and 6 Si at a mean 2.54 Å", "Voronoi_volume_A3": 12.7}, "guest_to_neighbours_A": {"Si": [2.15, 2.37, 2.39, 2.47, 2.59, 2.62], "Co": [2.33, 2.34, 2.54]}, "guest_Voronoi_volume_A3": 12.2, "largest_move_of_the_host_A": 0.18, "guest_Bader_charge_e": -0.49, "guest_Hirshfeld_moment_muB": 0.0, "segregation_energy_eV": -0.89}}, {"form": "in place of Si, 1.6 Å from the plane", "such_places_per_nm2": 2.13, "r²SCAN": {"site_without_the_guest": {"neighbours": "5 Co at a mean 2.37 Å and 5 Si at a mean 2.63 Å", "Voronoi_volume_A3": 12.6}, "guest_to_neighbours_A": {"Si": [2.29, 2.33, 2.56, 2.66, 2.72], "Co": [2.35, 2.42, 2.48, 2.56, 2.61]}, "guest_Voronoi_volume_A3": 12.4, "largest_move_of_the_host_A": 0.19, "guest_Bader_charge_e": -0.2, "guest_Hirshfeld_moment_muB": 0.13, "segregation_energy_eV": -0.79}}, {"form": "in place of Si, 1.4 Å from the plane", "such_places_per_nm2": 2.13, "r²SCAN": {"site_without_the_guest": {"neighbours": "4 Co at a mean 2.41 Å and 6 Si at a mean 2.69 Å", "Voronoi_volume_A3": 14.2}, "guest_to_neighbours_A": {"Si": [2.38, 2.39, 2.45, 2.46, 2.61], "Co": [2.47, 2.57, 2.58, 2.66]}, "guest_Voronoi_volume_A3": 13.7, "largest_move_of_the_host_A": 0.22, "guest_Bader_charge_e": -0.16, "guest_Hirshfeld_moment_muB": 0.0, "segregation_energy_eV": -0.62}}, {"form": "in place of Si, on the plane (the roomiest site)", "such_places_per_nm2": 2.13, "r²SCAN": {"site_without_the_guest": {"neighbours": "4 Co at a mean 2.33 Å and 6 Si at a mean 2.74 Å", "Voronoi_volume_A3": 14.8}, "guest_to_neighbours_A": {"Si": [2.38, 2.47, 2.53, 2.62, 2.69, 2.72], "Co": [2.45, 2.46, 2.55, 2.65]}, "guest_Voronoi_volume_A3": 14.5, "largest_move_of_the_host_A": 0.27, "guest_Hirshfeld_moment_muB": 0.12, "segregation_energy_eV": -0.52}}], "lowest_form": {"segregation_energy_eV": {"r²SCAN": -1.45, "PBEsol": -1.42, "RPBE": -1.26}, "agreement": "The methods agree on the sign. In r²SCAN, PBEsol and RPBE the boundary binds the guest. They span 0.19 eV, or 13% of the largest."}, "cohesion": {"method": "The cell is parted at the weakest cut that was found for the clean boundary (others may be as weak) by 13 Å of vacuum, with a dipole correction, and relaxed. The change in the work of separation is the guest's energy on the faces less that in its lowest form at the boundary (Rice and Wang's measure), so a positive one strengthens it and a negative one embrittles it. This is ideal brittle parting, with no plasticity, and it matters only as far as the guest gathers there. r²SCAN relaxed 4 of the potential's forms on the faces.", "lab_check": "Too few measurements could be compared to pass or fail our changes to cohesion in conducting compounds. r²SCAN had the right sign for 0 of 2 guests that mechanical tests find to strengthen NiAl's boundaries, or for 2 of 2 with the guest left where the cut finds it. No other compound was checked.", "doubts": ["Some of these results are doubtful; see the notes after them."], "with_the_guest_in_its_lowest_form_on_or_just_under_either_face": {"form": "1.1 Å beneath the outermost plane of a face that ends in Co and Si, though open to the vacuum, with one Si site left empty 2.2 Å away", "r²SCAN": {"site_without_the_guest": {"neighbours": "2 Co at a mean 2.34 Å and 3 Si at a mean 2.51 Å"}, "guest_off_that_site_A": 2.24, "guest_to_neighbours_A": {"Si": [2.29, 2.32, 2.34, 2.35, 2.36], "Co": [2.54, 2.55, 2.59, 2.72]}, "largest_move_of_the_host_A": 0.29, "guest_Bader_charge_e": -0.24, "guest_Hirshfeld_moment_muB": 0.0, "change_in_work_function_eV": -0.23}, "PBEsol": {"guest_Hirshfeld_moment_muB": 0.0}, "RPBE": {"guest_Hirshfeld_moment_muB": 0.0}}, "with_the_guest_left_where_that_cut_finds_it": {"form": "1.1 Å beneath the outermost plane of a face that ends in Co and Si, though open to the vacuum, with one Si site left empty on the other face", "r²SCAN": {"site_without_the_guest": {"neighbours": "4 Co at a mean 2.30 Å and 4 Si at a mean 2.68 Å"}, "guest_to_neighbours_A": {"Si": [2.36, 2.37, 2.4, 2.42, 2.42, 2.45], "Co": [2.54, 2.59, 2.6, 2.61]}, "largest_move_of_the_host_A": 0.34, "guest_Bader_charge_e": -0.13, "guest_Hirshfeld_moment_muB": 0.0, "change_in_work_function_eV": -0.02, "segregation_energy_eV": -0.64}, "PBEsol": {"guest_Hirshfeld_moment_muB": 0.0}, "RPBE": {"guest_Hirshfeld_moment_muB": 0.0}, "change_in_work_of_separation_eV_per_guest": {"r²SCAN": 0.81, "PBEsol": 0.92, "RPBE": 0.79}}, "notes_on_the_results": {"doubts": ["In r²SCAN, on the faces, the cell without the guest is magnetic, which may be an artefact.", "So its faces are metastable, and the value of a guest that disturbs them is unsure by up to about 0.6 eV."]}}, "structure": {"about": "The lowest form at the boundary, relaxed in r²SCAN, in Å, from the guest outwards. The boundary is normal to z.", "cell": [[9.397, 6.233, 0.0], [-5.638, 6.233, 0.0], [0.0, 0.0, 24.167]], "atoms": "Ni 0.00 0.00 0.00; Si -0.02 -0.12 2.15; Si -1.78 -1.40 -0.46; Co 1.91 0.87 -1.05; Si 1.78 -1.51 -0.38; Co -1.93 0.90 -1.06; Co -0.02 2.52 -0.24; Co -0.07 -2.26 1.18; Si 1.68 1.66 1.08; Si -0.01 1.32 -2.28; Si -1.71 1.69 1.09; Si 0.09 -3.17 -1.26; Si 1.88 -1.75 2.47; Si 1.87 -0.29 -3.04; Si -1.88 -0.30 -3.04; Si -1.90 -1.69 2.59; Co 1.84 0.59 3.10; Co -1.86 0.65 3.12; Si -3.75 0.18 -0.07; Si 3.75 0.22 -0.06; Si 1.96 3.13 -1.30; Si -2.00 3.17 -1.28; Co 1.84 -2.53 -2.48; Co -1.86 -2.56 -2.47; Co -1.88 -3.74 -0.23; Si -0.02 -1.99 -3.75; Co -0.01 0.24 -4.28; Si -3.74 -0.02 2.17; Si 3.74 -0.01 2.17; Co -3.68 -2.11 1.00; Co -0.02 3.68 -2.48; Co 3.80 -2.09 1.01; Si 0.00 1.20 4.35; Co 1.80 4.08 1.05; Si 3.77 1.41 -2.27; Si -3.79 1.40 -2.26; Si -0.11 -4.57 1.12; Si -0.01 -3.34 3.37; Si 1.86 2.91 3.32; Si -0.04 4.79 -0.49; Si -1.89 2.93 3.34; Si -3.82 -3.10 -1.30; Si -0.01 2.55 -4.55; Si -0.03 4.56 2.55; Si 1.86 -0.50 5.12; Si -1.88 -0.49 5.12; Co 1.88 -2.75 4.54; Si -3.73 -1.99 -3.74; Si 3.75 -2.00 -3.73; Co -1.89 -2.75 4.58; Co 3.76 0.26 -4.25; Co -3.77 0.26 -4.24; Si -1.87 -4.88 -2.32; Co -0.01 3.49 4.55; Co -5.67 0.75 -0.99; Co 5.67 0.82 -1.01; Si 1.88 0.81 -5.45; Si -1.89 0.82 -5.45; Co 3.77 3.70 -2.50; Si 3.73 1.21 4.34; Si -5.62 -1.59 -0.38; Si -3.77 1.21 4.35; Si 1.86 4.23 -3.74; Si -3.77 -3.29 3.37; Si 5.75 1.73 1.11; Si 1.87 -3.67 -4.55; Si -1.88 -3.68 -4.56; Si 0.00 -2.19 5.81; Si 0.00 -0.86 -6.27; Co 0.00 0.07 6.34; Si -5.63 -1.74 2.44; Si 5.63 -0.31 -3.05; Si -5.65 -0.31 -3.06; Si 3.75 2.56 -4.56; Co 5.63 0.66 3.13; Co -5.65 0.57 3.12; Si -1.89 -6.19 -0.05; Co -0.01 -3.11 -5.75; Co 1.87 3.12 -5.74; Co -1.89 3.13 -5.73; Si 1.86 6.16 2.22; Co 3.73 3.49 4.52; Si -1.88 -5.02 4.37; Si 0.00 2.38 6.62; Si 3.75 -2.18 5.79; Si -3.78 -2.18 5.80; Si 1.87 4.04 5.81; Si 3.75 -0.85 -6.26; Co 3.74 0.08 6.32; Si -3.77 -0.85 -6.26; Co -3.76 0.07 6.33; Co -3.76 -3.10 -5.73; Co -1.89 -5.99 -4.27; Si 5.63 -0.49 5.12; Si 1.87 -2.55 -6.94; Si -1.89 -2.55 -6.95; Si -5.65 -0.50 5.14; Co -1.89 -0.30 -7.52; Si -1.89 0.65 7.51; Si 1.87 0.65 7.52; Co 1.88 -0.31 -7.55; Si -0.01 3.68 -6.94; Si 5.63 0.82 -5.45; Si -5.64 0.81 -5.46; Si -1.89 -3.86 6.64; Si 3.74 2.39 6.62; Si -3.77 2.38 6.63; Si -1.90 1.98 -7.70; Si 1.88 1.98 -7.72; Si -0.02 -1.03 8.34; Si 1.88 5.37 -6.27; Co -0.01 -3.28 7.84; Co -1.88 2.97 7.80; Co 1.87 2.95 7.84; Si 3.75 3.69 -6.94; Si 0.00 0.25 -8.71; Si 0.00 -4.26 -7.72; Co -1.89 -6.17 6.34; Si 3.76 -1.02 8.32; Si -3.76 -1.02 8.33; Co -3.77 -3.27 7.80; Co -0.02 2.53 -8.94; Co 5.63 -0.30 -7.52; Si 5.62 0.65 7.51; Si -5.64 0.65 7.52; Co -5.64 -0.31 -7.55; Si 3.75 0.28 -8.71; Si -3.77 0.28 -8.72; Si 1.88 -2.71 9.03; Si -1.90 -2.71 9.03; Si -0.01 3.52 9.03; Si 5.62 1.98 -7.71; Co 1.87 -0.47 9.59; Co -1.89 -0.46 9.59; Si -1.88 -1.37 -9.51; Co 1.88 -3.64 -8.97; Co -1.90 -3.71 -8.95; Si 1.86 -1.31 -9.62; Si 1.86 5.21 8.33; Co 3.76 2.59 -8.97; Si -1.89 1.86 9.76; Si 1.88 1.82 9.82; Si -0.02 -3.03 -9.90; Si 3.75 3.52 9.03; Si -1.88 3.26 -9.87; Si 1.86 3.20 -9.90; Si 0.00 4.87 -9.51; Si -1.88 -5.99 -8.72; Si 0.06 0.10 10.76; Si 0.00 -4.41 9.82; Si -3.76 -2.97 -9.87; Si -0.13 1.47 -10.96; Co -0.08 -0.92 -11.08; Co 5.63 -0.46 9.59; Co -5.64 -0.47 9.58; Si -5.66 -1.31 -9.62; Co -0.04 2.39 11.08; Si 3.67 0.12 10.78; Si 5.62 1.86 9.76; Si -3.85 0.12 10.78; Si -3.64 1.50 -10.97; Co -3.71 -0.87 -11.03; Co 3.81 -0.87 -11.03; Si 3.88 1.50 -10.97; Si -1.86 -1.57 11.57; Co -1.92 -3.85 11.08; Si 1.86 -1.43 11.69; Co -3.74 2.44 11.09; Co 3.77 2.44 11.09; Co -1.89 0.71 11.85; Si -2.01 -4.76 -10.96; Co 1.80 5.31 -11.08; Si -0.01 -3.23 12.04; Si 0.02 4.67 11.57; Si -1.82 -6.13 10.76; Si 1.86 3.01 12.04; Si -1.89 3.17 12.03; Si -3.77 -3.06 12.03; Si -5.66 -1.43 11.69; Co 5.63 0.71 11.85"}, "run_times": ["relaxations with the learned potential PET-MAD, which propose the guest's sites, 3 runs (96 to 180 atoms): 35 to 431 s each on 16 vCPUs (AMD EPYC, Intel Xeon).", "r²SCAN relaxation, 5 runs (96 to 180 atoms): 70 to 359 s each on 8 vCPUs (AMD EPYC, Intel Xeon).", "r²SCAN single point, with a search for lower electronic states, in the DFT code (96 atoms): 477 s on 8 vCPUs (AMD EPYC).", "r²SCAN single point, with a search for lower electronic states, in the DFT code, 10 runs (96 to 180 atoms): 31 to 111 s each on one H200.", "PBEsol stresses of the perfect crystal, for its lattice, in the DFT code (3 atoms): 6 s on 16 vCPUs (AMD EPYC).", "PBEsol single point, with a search for lower electronic states, in the DFT code, 2 runs (96 atoms): 176 to 231 s each on 8 vCPUs (AMD EPYC).", "RPBE stresses of the perfect crystal, for its lattice, in the DFT code (3 atoms): 6 s on 16 vCPUs (AMD EPYC).", "RPBE single point, with a search for lower electronic states, in the DFT code, 2 runs (96 atoms): 163 to 229 s each on 8 vCPUs (AMD EPYC).", "r²SCAN relaxation, 8 runs (180 atoms): 13 to 37 s each on one H200.", "r²SCAN relaxation, 4 runs (180 atoms): 16 to 28 s each on one H100.", "r²SCAN single point, with a search for lower electronic states, in the DFT code (180 atoms): 61 s on one H100.", "PBEsol single point, with a search for lower electronic states, in the DFT code, 3 runs (180 atoms): 21 to 32 s each on one H200.", "RPBE single point, with a search for lower electronic states, in the DFT code, 2 runs (180 atoms): 23 to 33 s each on one H200.", "r²SCAN relaxation, 6 runs (180 atoms): 596 to 2,930 s each on 16 vCPUs (AMD EPYC, Intel Xeon).", "r²SCAN single point, with a search for lower electronic states, in the DFT code, 5 runs (180 atoms): 1,354 to 6,222 s each on 32 vCPUs (AMD EPYC, Intel Xeon).", "PBEsol single point, with a search for lower electronic states, in the DFT code, 2 runs (180 atoms): 558 to 1,373 s each on 32 vCPUs (AMD EPYC, Intel Xeon).", "RPBE single point, with a search for lower electronic states, in the DFT code, 2 runs (180 atoms): 1,665 to 2,705 s each on 32 vCPUs (Intel Xeon).", "RPBE single point, with a search for lower electronic states, in the DFT code (180 atoms): 41 s on one H100."]}